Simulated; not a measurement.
{"formula": "ZrIrIn", "space_group": "P-62m", "property": "Mössbauer parameters", "of": {"nucleus": "193Ir"}, "method": {"name": "r²SCAN", "program": "dft", "known_error": "These runs use the DFT code's usual PAW data, as the ground state did."}, "notes": ["The hyperfine field rests on the calculated magnetic order, leaves out its orbital and dipolar parts, which can be as large, and isn't given as a value. It has hardly been tested at this nucleus, and may be several times off.", "Spin–orbit coupling is left out, which can move the gradients at and beside Ir and In. In our tests it moved some heavy elements' by next to nothing, and Bi's in Bi₂Se₃ by over half.", "The gradients are those of the magnetic state, whose order, uneven filling of the orbitals or slight distortion can give a site a gradient or an asymmetry that the structure's symmetry forbids."], "caution": "The crystal's structure or ground state is in some doubt; see the notes after the results.", "structure": {"cell": {"a": 7.683, "c": 3.324}, "sites": [["Zr", "3f", 0.3903, 0, 0], ["Ir", "1a", 0, 0, 0], ["Ir", "2d", "1/3", "2/3", 0.5], ["In", "3g", 0.7216, 0, 0.5]], "relaxed_in": "r²SCAN", "starting_structure": "a guess, made by putting other elements into a known structure and scaling its cell"}, "values": {"sites": {"Ir1": {"isomer_shift_mm_per_s": -0.29, "quadrupole_splitting_mm_per_s": 5.67, "Vzz_1e21_V_per_m2": 36.8, "asymmetry": 0, "Vzz_axis": "along c", "contact_hyperfine_field_T": null}, "Ir2": {"isomer_shift_mm_per_s": 0.82, "quadrupole_splitting_mm_per_s": 5.82, "Vzz_1e21_V_per_m2": 37.7, "asymmetry": 0, "Vzz_axis": "along c", "contact_hyperfine_field_T": null}}, "mean_isomer_shift_mm_per_s": 0.45}, "ground_state": {"method": "r²SCAN", "program": "dft", "energy_above_hull_meV_per_atom": 4, "magnetic_order": "ferromagnetic", "kind_of_order_is_decided_in_this_method": false}, "notes_on_the_results": {"notes": ["The parameters are for atoms at rest. Velocities are for the γ ray of 73 keV. The splitting has the sign of eQVzz, for the ground level's tabulated quadrupole moment Q of +751 mb (Stone, IAEA, INDC(NDS)-0833, 2021). A site's number counts its element's sites in the structure's order.", "At Ir1 the calculation gives a contact hyperfine field of +53.0 T, counted as positive along the crystal's net spin moment.", "At Ir2 the calculation gives a contact hyperfine field of +1.4 T, counted as positive along the crystal's net spin moment.", "By Löwdin's projections in the DFT code, Ir1's d orbitals hold 8.12 electrons, and dxy + dx²−y² − (dxz + dyz)/2 − dz² is +0.09, with z along the axis of Vzz; Ir2's d orbitals hold 8.02 electrons, and dxy + dx²−y² − (dxz + dyz)/2 − dz² is +0.10, with z along the axis of Vzz. These counts move charge from anions to cations, so they compare only between sites with like neighbours, and to about 0.03 electron. A positive imbalance makes Vzz more positive, but uneven p orbitals, which aren't counted, often outweigh it.", "The isomer shift is against Ir metal, from the density at the nucleus by a straight line that is fitted to the measured shifts of 7 sites. So few sites make the known error itself unsure, and five of them are complex ions, which we calculated in salts of our own choice.", "The remaining notes are on the crystal's structure and ground state.", "The crystal's relaxation moved far from the starting structure.", "The magnetic order is undecided, since the lowest states are too close to rank with confidence. DFT often gives a metal weak moments that the real one lacks, so this one's may not be real.", "Spin–orbit coupling takes the ground state's density of states at the Fermi level from 0.29 to 0.22 per eV per atom."]}, "run_times": {"this_property": ["r²SCAN single point with electric field gradients (9 atoms, 3,025 k-points, spin-polarised): 2.0 min on 16 vCPUs (Intel Xeon).", "r²SCAN single point with electric field gradients on a coarser k-mesh as a check (9 atoms, 1,539 k-points, spin-polarised): 2.0 min on 4 vCPUs (Intel Xeon).", "r²SCAN single point (9 atoms, 720 k-points, spin-polarised): 3.7 min on 4 vCPUs (Intel Xeon).", "Together these used 55 vCPU-minutes."]}}